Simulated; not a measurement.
{"formula": "CuAgZn", "space_group": "C2/m", "property": "Bader charges", "method": {"name": "r²SCAN, with Bader's analysis of the density", "program": "our DFT code", "known_error": "In our tests on over 100 crystals, our DFT code's and VASP's mean charges of an element differed by 0.01 e in the median, and by about 0.3 e at most, in perchlorates, where our DFT code's match a calculation with all the electrons."}, "notes": ["A Bader charge is not an oxidation state: in a salt it's usually smaller, and in an alloy it also counts how the atoms share the space.", "Our own script averages the atoms' charges, and gives any maximum of the density on a bond between two like atoms of a non-metal or metalloid to those atoms.", "Electrons between the atoms, as in an electride, count as an atom's unless the density has a maximum there."], "values": {"mean_charges_e": {"Cu": -0.04, "Ag": -0.21, "Zn": 0.25}, "mean_basin_volumes_Å3": {"Cu": 12.9, "Ag": 16.8, "Zn": 12.8}}, "structure": {"cell": {"a": 8.691, "b": 3.75, "c": 5.543, "beta": 109.55}, "sites": [["Cu", "4i", 0.1584, 0, 0.075], ["Ag", "4i", 0.169, 0, 0.5965], ["Zn", "4i", 0.4925, 0, 0.2294]], "relaxed_in": "r²SCAN", "starting_structure": "a calculated one from the Alexandria database"}, "ground_state": {"method": "r²SCAN", "program": "our DFT code", "energy_above_hull_meV_per_atom": 73, "magnetic_order": "none"}, "run_times": {"this_property": ["Our DFT code, r²SCAN single point with Bader charges (6 atoms, 972 k-points): 21 s on 4 vCPUs (AMD EPYC)."]}}